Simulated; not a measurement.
{"formula": "BaMnO3", "space_group": "P6_3/mmc", "property": "band gap", "method": {"name": "HSE06, without phonons or spin–orbit coupling", "program": "dft", "known_error": "In our tests on 44 magnetic insulators of 3d metals, HSE06 missed the measured gap, mostly an edge of absorption, by 0.7 eV on average, and was usually too wide."}, "notes": ["Excitations within a partly filled d shell can absorb light far below this gap.", "The remaining notes are on the crystal's structure and ground state.", "r²SCAN+U can choose the wrong magnetic order, or give one to a crystal that really has none."], "values": {"band_gap_eV": 3.38, "gap_type": "direct", "valence_top_at": "Γ", "conduction_bottom_at": "Γ", "least_direct_gap_eV": 3.38, "sizes_of_the_largest_moments_within_atomic_spheres_μB": {"Mn": 2.6}}, "measured": ["Measured on BaMnO3 (P63cm): ordered moment 1.31 μB (for Mn, at 1.7 K, by neutron diffraction, on a powder)."], "structure": {"cell": {"a": 5.647, "c": 9.227}, "sites": [["Ba", "2a", 0, 0, 0], ["Ba", "2c", "1/3", "2/3", 0.25], ["Mn", "4f", "1/3", "2/3", 0.6124], ["O", "6g", 0.5, 0, 0], ["O", "6h", 0.8118, 0.6236, 0.25]], "relaxed_in": "r²SCAN+U (U = 1.7 eV on Mn)", "starting_structure": "a calculated one from the Materials Project"}, "ground_state": {"method": "r²SCAN+U", "program": "dft", "energy_above_hull_meV_per_atom": 10, "band_gap_eV": 2.22, "magnetic_order": "antiferromagnetic"}, "notes_on_the_results": {"notes": ["The remaining notes are on the crystal's structure and ground state.", "The crystal lies 10 meV per atom above another structure of this formula, a measured one (COD 4002228) in space group P6_3/mmc too but with its atoms arranged differently."]}, "run_times": {"this_property": ["HSE06 single point with band energies (20 atoms, 48 k-points, bands at 5 k-points, spin-polarised): 91 s on 16 vCPUs (AMD EPYC)."]}}